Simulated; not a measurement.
{"formula": "TlPt2S3", "space_group": "P-3m1", "property": "Bader charges", "method": {"name": "r²SCAN, with Bader's analysis of the density", "program": "our DFT code", "known_error": "In our tests on over 100 crystals, our DFT code's and VASP's mean charges of an element differed by 0.01 e in the median, and by about 0.3 e at most, in perchlorates, where our DFT code's match a calculation with all the electrons."}, "notes": ["Sites are numbered by element in the order of the structure's list, and are given only where an element's atoms differ by 0.05 e or more.", "A Bader charge is not an oxidation state: in a salt it's usually smaller, and in an alloy it also counts how the atoms share the space.", "Our own script averages the atoms' charges, and gives any maximum of the density on a bond between two like atoms of a non-metal or metalloid to those atoms.", "The values leave out spin–orbit coupling."], "caution": "The crystal's structure or ground state is in some doubt; see the notes after the results.", "values": {"mean_charges_e": {"Tl": 0.63, "Pt": 0.27, "S": -0.39}, "charges_of_unlike_sites_e": {"Pt1": 0.52, "Pt2": 0.19}, "mean_basin_volumes_Å3": {"Tl": 28.8, "Pt": 18.3, "S": 22.8}}, "structure": {"cell": {"a": 7.136, "c": 6.079}, "sites": [["Tl", "2d", "1/3", "2/3", 0.3736], ["Pt", "1a", 0, 0, 0], ["Pt", "3e", 0.5, 0, 0], ["S", "6i", 0.1698, 0.8302, 0.8075]], "relaxed_in": "r²SCAN", "starting_structure": "a calculated one from the Materials Project"}, "ground_state": {"method": "r²SCAN", "program": "our DFT code", "energy_above_hull_meV_per_atom": 0, "magnetic_order": "none"}, "notes_on_the_results": {"notes": ["The remaining notes are on the crystal's structure and ground state.", "Without spin–orbit coupling, a narrow gap in r²SCAN of a compound of Sb, Te, Hg or Tl can be too wide as well as too narrow."]}, "run_times": {"this_property": ["Our DFT code, r²SCAN single point with Bader charges (12 atoms, 162 k-points): 19 s on 4 vCPUs (AMD EPYC)."]}}